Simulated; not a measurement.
{"material": "Al0.75Sc0.25N with Si on 8.33% of the cation sites and C on 8.33% of the anion sites, stress-free", "series": ["Wurtzites with 4 Si on cation sites and 4 C on anion sites, in a cell of 48 formula units, stress-free: the host changes", "Al0.75Sc0.25N with n Si on cation sites and n C on anion sites, in a cell of 48 formula units, stress-free: the number n changes", "Al0.75Sc0.25N with 4 X on cation sites and 4 C on anion sites, in a cell of 48 formula units, stress-free: the element X changes"], "method": "Plane-wave PAW DFT in our DFT code, with static nuclei, in a neutral periodic cell of 48 formula units, Al32Sc12Si4C4N44. Structures were searched with the learned potential PET-MAD, which also proposed the steps, and relaxed on r²SCAN+rVV10's forces at the k-point (¼, ¼, ¼). Values in r²SCAN, PBEsol and LDA are each relaxed again in that functional, on its own lattice, and HSE06's are single points on the r²SCAN+rVV10 structures. Energies, gaps and charges are taken on four k-points that include Γ, after a search for lower electronic states, which also tries spin in the main method, and in the others if the gap is narrow. A gap is between the last filled and the first empty level there, a defect's included. The smooth cutoff is centred at 570 eV, or 510 eV in HSE06. The cell's size and c/a are free, and it keeps its hexagonal shape. The cations are in one fixed quasi-random arrangement. VASP 6.6.1 repeated the r²SCAN+rVV10 points at (¼, ¼, ¼) and 600 eV. Coordinations are Hoppe's effective ones, with their weighted bond lengths. The dopants' and vacancies' sites aren't searched again in the reversed state, so it can differ in energy. Uniform reversal is a climbing elastic band on which the columns of atoms along c are held in step. The atoms are otherwise free. A barrier is its top over the starting state. That top wasn't tested for a second unstable direction, so a lower way may lie beside it. The polarisation is half the charge that a reversal moves along c, by Berry phases. Those phases, and the images' and the reversed state's energies, are at (¼, ¼, ¼). The steepest slope is the field along c at which the band's own path would run downhill throughout. Nothing is relaxed in a field, so it only estimates the intrinsic coercive field. Real films switch by nuclei and moving walls, at lower fields. The free path holds no atoms, and its barrier depends on the cell's size. It was searched with PET-MAD, on which its way between the saddles rests. The other methods have only the saddle that is highest in the main one.", "known_errors": ["The checks against measurements give mean differences, for r²SCAN+rVV10 unless another method is named. Our marks were set beforehand. A value's is in brackets, and changes between compositions or stresses have to be within 50% of their size, with 80% going the right way.", "The polarisation, against the remanent one of AlScN, AlBN, AlYN, AlGdN, GaScN and ZnMgO films: 7% off on 15 values (mark 10%); the changes are 37% off; 6 of 6 go the right way. This met our marks.", "The steepest slope of a uniform reversal's energy against its polarisation, in stress-free cells, against alloy films' coercive fields: 4.0 times as large on 9 values (mark 50%). This missed our marks. In clamped AlScN it's 6 times. Films switch by nuclei and moving walls.", "That slope's relative changes, against those of coercive fields: the changes are 39% off; 12 of 14 go the right way. This met our marks.", "Barriers have no measured values. Other dopants weren't checked, nor the effects of vacancies.", "VASP's r²SCAN+rVV10 differs by 1% on 6 barriers (of 228 meV per formula unit on average).", "In undoped crystals, on 24 barriers (of 409 meV per formula unit on average), the differences from the RPA are 3% for r²SCAN+rVV10, 4% for r²SCAN, 8% for PBEsol, 4% for LDA and 2% for HSE06.", "The free path is searched twice, the second time harder, and the lower sound one is kept. ", "Our DFT code warns that the Berry phases' mesh is coarse, but 2×2×4 k-points changed 7 polarisations by 0.2% at most.", "Another quasi-random arrangement of the dopants changed 12 uniform barriers by 4% on average, and 19 meV per formula unit at most."], "starting_state": {"r²SCAN+rVV10": {"a_A": 3.224, "c_A": 4.978, "c_over_a": 1.544, "mean_u": 0.3929, "least_and_most_buckling_of_a_column_A": [0.34, 0.67], "volume_per_cation_site_A3": 22.4, "by_element": {"Al": {"coordination": 4.0, "bond_A": 1.909, "bader_charge_e": 2.49}, "Si": {"coordination": 4.0, "bond_A": 1.819, "bader_charge_e": 3.03}, "Sc": {"coordination": 4.0, "bond_A": 2.079, "bader_charge_e": 1.89}, "N": {"coordination": 3.7, "bond_A": 1.924, "bader_charge_e": -2.33}, "C": {"coordination": 3.9, "bond_A": 1.926, "bader_charge_e": -2.99}}}, "gap_eV": {"r²SCAN+rVV10": 2.82, "HSE06": 3.61}}, "uniform_reversal": {"by the layered hexagonal structure": {"motion": "Each buckled layer flattens, and buckles the other way.", "polarisation_uC_per_cm2": {"r²SCAN+rVV10": 118.2, "r²SCAN": 118.6, "PBEsol": 116.7, "LDA": 117.7}, "steepest_slope_as_a_field_there_and_back_MV_per_cm": {"r²SCAN+rVV10": [18.5, 17.6], "r²SCAN": [19.4, 18.7], "PBEsol": [14.6, 13.7], "LDA": [14.4, 13.5]}, "r²SCAN+rVV10": {"anions'_mean_travel_against_the_cations_A": 1.07, "effective_charge_of_an_anion_over_that_travel_e": -3.09, "images": {"charge_switched_uC_per_cm2": [0.0, 7.9, 19.0, 35.7, 60.0, 94.4, 142.6, 164.8, 186.0, 204.7, 218.6, 228.8, 236.4], "largest_force_left_eV_per_A": 0.04}}, "top": {"r²SCAN+rVV10": {"a_A": 3.369, "c_A": 4.341, "c_over_a": 1.289, "mean_u": 0.5214, "least_and_most_buckling_of_a_column_A": [-0.12, -0.06], "volume_per_cation_site_A3": 21.34, "by_element": {"Al": {"coordination": 4.3, "bond_A": 1.956, "bader_charge_e": 2.5}, "Si": {"coordination": 4.1, "bond_A": 1.857, "bader_charge_e": 3.03}, "Sc": {"coordination": 4.7, "bond_A": 2.105, "bader_charge_e": 1.88}, "N": {"coordination": 4.2, "bond_A": 1.975, "bader_charge_e": -2.34}, "C": {"coordination": 4.5, "bond_A": 1.962, "bader_charge_e": -3.0}}}, "gap_eV": {"r²SCAN+rVV10": 1.82, "HSE06": 2.63}}}}, "lowest_free_path_found": {"search": "PET-MAD relaxed 10 paths, towards 1 reversed state. The one that was kept, by its r²SCAN+rVV10 top, began as the route by the layered hexagonal structure, taken by single columns. It has 22 high summits in PET-MAD, of which r²SCAN+rVV10 refined 1.", "r²SCAN+rVV10": {"barrier_eV_per_cell": 4.1, "barrier_over_the_lowest_uniform_one": 0.5, "columns_at_the_top": {"under a fifth of the way": 14, "on their way": 1, "over four fifths of the way": 9}}, "top": {"r²SCAN+rVV10": {"a_A": 3.24, "c_A": 4.99, "c_over_a": 1.54, "mean_u": 0.4773, "least_and_most_buckling_of_a_column_A": [-0.63, 0.64], "volume_per_cation_site_A3": 22.68, "by_element": {"Al": {"coordination": 3.9, "bond_A": 1.904, "bader_charge_e": 2.49}, "Si": {"coordination": 3.8, "bond_A": 1.813, "bader_charge_e": 3.02}, "Sc": {"coordination": 4.0, "bond_A": 2.084, "bader_charge_e": 1.89}, "N": {"coordination": 3.7, "bond_A": 1.922, "bader_charge_e": -2.33}, "C": {"coordination": 3.9, "bond_A": 1.923, "bader_charge_e": -3.0}}}, "gap_eV": {"r²SCAN+rVV10": 2.52, "HSE06": 3.31}}}, "r²SCAN+rVV10_structure_at_the_top_by_the_layered_hexagonal_structure": {"cell_A": [[10.107, 0.0, 0.0], [0.0, 11.671, 0.0], [0.0, 0.0, 8.682]], "fractional_positions": {"Al": "0.9959 0.0040 0.9659; 0.1561 0.2522 0.9744; 0.9971 0.1645 0.2180; 0.1625 0.4187 0.1959; 0.9957 0.0035 0.4684; 0.1569 0.2526 0.4607; 0.9955 0.1708 0.7161; 0.9928 0.5044 0.9587; 0.1570 0.9208 0.2216; 0.9989 0.4992 0.4799; 0.1597 0.7537 0.4664; 0.9964 0.6667 0.7043; 0.1576 0.9187 0.7125; 0.3271 0.1716 0.2171; 0.5026 0.4145 0.2250; 0.5046 0.2470 0.4625; 0.3340 0.4986 0.9679; 0.5054 0.7443 0.9580; 0.5034 0.9169 0.2205; 0.5070 0.7516 0.4761; 0.5063 0.9154 0.7137; 0.8345 0.2501 0.9678; 0.6727 0.1613 0.2243; 0.6723 0.9976 0.4654; 0.8340 0.2476 0.4681; 0.6728 0.1633 0.7111; 0.8376 0.7475 0.9599; 0.8421 0.9149 0.2234; 0.6718 0.4988 0.4721; 0.8364 0.7527 0.4752; 0.6775 0.6682 0.7159; 0.8386 0.9175 0.7107", "Si": "0.1542 0.4152 0.7368; 0.9999 0.6693 0.2310; 0.8370 0.4155 0.7162; 0.6715 0.5036 0.9634", "Sc": "0.1558 0.7505 0.9705; 0.3305 0.9969 0.9709; 0.5078 0.2520 0.9783; 0.3337 0.9987 0.4672; 0.3262 0.1727 0.7189; 0.5070 0.4154 0.7154; 0.3351 0.6671 0.2207; 0.3234 0.4898 0.4673; 0.3298 0.6687 0.7166; 0.6749 0.9927 0.9707; 0.8367 0.4157 0.2176; 0.6721 0.6681 0.2186", "N": "0.9980 0.0042 0.2317; 0.1574 0.2514 0.2282; 0.9983 0.1654 0.4817; 0.1504 0.4084 0.4900; 0.9978 0.0056 0.7260; 0.1493 0.2616 0.7296; 0.9948 0.1664 0.9758; 0.0112 0.5172 0.2411; 0.1485 0.7541 0.2336; 0.9999 0.6680 0.4670; 0.1518 0.9148 0.4750; 0.1497 0.7568 0.7227; 0.9871 0.6615 0.9966; 0.1513 0.9238 0.9835; 0.3323 0.0004 0.2271; 0.5030 0.2463 0.2315; 0.3293 0.1803 0.4709; 0.5107 0.4095 0.4746; 0.3308 0.9895 0.7247; 0.5130 0.2416 0.7265; 0.3210 0.1749 0.9850; 0.5137 0.4337 0.9797; 0.3341 0.4858 0.2237; 0.5022 0.7601 0.2403; 0.3289 0.6757 0.4760; 0.5135 0.9148 0.4806; 0.3151 0.4867 0.7296; 0.5123 0.7526 0.7176; 0.3418 0.6633 0.9742; 0.5018 0.9027 0.9785; 0.6714 0.9956 0.2340; 0.8350 0.2385 0.2368; 0.6685 0.1626 0.4753; 0.8332 0.4122 0.4906; 0.6736 0.9991 0.7218; 0.8317 0.2558 0.7204; 0.6810 0.1660 0.9838; 0.6590 0.4947 0.2412; 0.8543 0.7528 0.2405; 0.6729 0.6659 0.4884; 0.8360 0.9178 0.4771; 0.6875 0.4996 0.7165; 0.8409 0.7542 0.7181; 0.8495 0.9067 0.9810", "C": "0.1612 0.4195 0.9692; 0.9959 0.4989 0.7185; 0.8227 0.4176 0.9675; 0.6718 0.6596 0.9675"}}, "run_times": ["one route's r²SCAN+rVV10 relaxations and elastic bands in our DFT code, with starts and steps from PET-MAD (96 atoms): 639 s on 8 vCPUs (AMD EPYC 9755).", "a search for paths with PET-MAD, and its r²SCAN+rVV10 saddles in our DFT code, 2 runs (96 atoms): 2,572 to 4,888 s each on 16 vCPUs (AMD EPYC 9755, Intel Xeon 6975P-C).", "r²SCAN+rVV10 single points in our DFT code, with a search for lower electronic states and Bader charges (96 atoms): 722 s on 8 vCPUs (AMD EPYC 9755).", "the phases, bands and saddle relaxed again in r²SCAN, in our DFT code, with steps from PET-MAD (96 atoms): 567 s on 8 vCPUs (AMD EPYC 9755).", "r²SCAN single points in our DFT code, with a search for lower electronic states (96 atoms): 274 s on 8 vCPUs (AMD EPYC 9755).", "the phases, bands and saddle relaxed again in PBEsol, in our DFT code, with steps from PET-MAD (96 atoms): 441 s on 8 vCPUs (AMD EPYC 9755).", "PBEsol single points in our DFT code, with a search for lower electronic states (96 atoms): 93 s on 8 vCPUs (AMD EPYC 9755).", "the phases, bands and saddle relaxed again in LDA, in our DFT code, with steps from PET-MAD (96 atoms): 418 s on 8 vCPUs (AMD EPYC 9755).", "LDA single points in our DFT code, with a search for lower electronic states (96 atoms): 81 s on 8 vCPUs (AMD EPYC 9755).", "HSE06 single points in our DFT code, with a search for lower electronic states (96 atoms): 36 s on one H100.", "r²SCAN+rVV10 single points in our DFT code, with a search for lower electronic states and Berry phases (96 atoms): 400 s on 8 vCPUs (AMD EPYC 9755).", "r²SCAN single points in our DFT code, with a search for lower electronic states and Berry phases (96 atoms): 447 s on 8 vCPUs (AMD EPYC 9755).", "PBEsol single points in our DFT code, with a search for lower electronic states and Berry phases (96 atoms): 127 s on 8 vCPUs (AMD EPYC 9755).", "LDA single points in our DFT code, with a search for lower electronic states and Berry phases (96 atoms): 113 s on 8 vCPUs (AMD EPYC 9755)."]}